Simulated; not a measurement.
{"formula": "Ag8GeTe6", "space_group": "P1", "property": "Bader charges", "method": {"name": "r²SCAN+rVV10, with Bader's analysis of the density", "program": "our DFT code", "known_error": "In our tests on over 100 crystals, our DFT code's and VASP's mean charges of an element differed by 0.01 e in the median, and by about 0.3 e at most, in perchlorates, where our DFT code's match a calculation with all the electrons."}, "notes": ["Sites are numbered by element in the order of the structure's list, and are given only where an element's atoms differ by 0.05 e or more.", "A Bader charge is not an oxidation state: in a salt it's usually smaller, and in an alloy it also counts how the atoms share the space.", "Our own script averages the atoms' charges, and gives any maximum of the density on a bond between two like atoms of a non-metal or metalloid to those atoms.", "The values leave out spin–orbit coupling.", "The remaining notes are on the crystal's structure and ground state.", "r²SCAN+rVV10 puts Cu's and Ag's filled d levels too high, so such a compound's gap is typically 0.6 to 1.1 eV too narrow, and can close."], "caution": "The crystal's structure or ground state is in some doubt; see the notes after the results.", "structure": {"cell": {"a": 8.013, "b": 8.069, "c": 8.037, "alpha": 61.25, "beta": 61.92, "gamma": 62.64}, "sites": [["Ag", "1a", 0, 0, 0], ["Ag", "1a", 0.0297, 0.349, 0.4542], ["Ag", "1a", 0.1391, 0.2109, 0.125], ["Ag", "1a", 0.4197, 0.8034, 0.2229], ["Ag", "1a", 0.5614, 0.9651, 0.4008], ["Ag", "1a", 0.7107, 0.9826, 0.8564], ["Ag", "1a", 0.7632, 0.181, 0.4288], ["Ag", "1a", 0.9692, 0.7615, 0.4186], ["Ge", "1a", 0.5534, 0.4928, 0.9339], ["Te", "1a", 0.1051, 0.9428, 0.5273], ["Te", "1a", 0.4255, 0.3868, 0.3184], ["Te", "1a", 0.4225, 0.8735, 0.8261], ["Te", "1a", 0.4374, 0.3601, 0.7906], ["Te", "1a", 0.826, 0.6988, 0.1994], ["Te", "1a", 0.9325, 0.4058, 0.8217]], "relaxed_in": "r²SCAN+rVV10", "starting_structure": "a calculated one from the Alexandria database"}, "values": {"mean_charges_e": {"Ag": 0.17, "Ge": 0.46, "Te": -0.3}, "charges_of_unlike_sites_e": {"Ag1": 0.14, "Ag2": 0.18, "Ag3": 0.16, "Ag4": 0.19, "Ag5": 0.16, "Ag6": 0.17, "Ag7": 0.15, "Ag8": 0.18, "Te1": -0.23, "Te2": -0.32, "Te3": -0.33, "Te4": -0.32, "Te5": -0.29, "Te6": -0.3}, "mean_basin_volumes_Å3": {"Ag": 20.9, "Ge": 18.9, "Te": 32.9}}, "ground_state": {"method": "r²SCAN+rVV10", "program": "our DFT code", "energy_above_hull_meV_per_atom": 14, "magnetic_order": "none"}, "notes_on_the_results": {"notes": ["The remaining notes are on the crystal's structure and ground state.", "The crystal's relaxation moved far from the starting structure.", "The crystal lies 14 meV per atom above another structure of this formula, one built by analogy with a form of Ag₈GeS₆, in space group Pna2_1.", "The ground state's band edges weren't searched for again with spin–orbit coupling, so its gap with that may be too wide."]}, "run_times": {"this_property": ["Our DFT code, r²SCAN+rVV10 single point with Bader charges (15 atoms, 120 k-points): 66 s on 16 vCPUs (Intel Xeon)."]}}